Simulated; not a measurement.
{"what": "Modifying a surface, as before an etch: added Cl, on bare Ag(100)", "coverage": "24 Cl atoms in the cell, which is 18.1 per nm², or 3/2 for each (1×1) cell of the unreconstructed face", "series": "The coverage changes, through 1, 4, 8, 12, 16 and 24 in the cell.", "method": "Plane-wave PAW DFT in our DFT code, with a smooth cutoff centred on 570 eV, a Γ-centred 3×3 mesh, a dipole correction, and Gaussian smearing of 0.2 eV, extrapolated to zero. Slabs and gases were relaxed in r²SCAN+rVV10. RPBE and rev-vdW-DF2 are single points on the r²SCAN+rVV10 structures and lattice, and of those only rev-vdW-DF2 has dispersion. The cell keeps the untreated lattice, so a modified layer can be strained. Energies have no zero-point, thermal or spin–orbit terms, and none is a barrier. Each slab's energy had a search for lower electronic states, spin-polarised ones included. Each gas is the lowest of a few shapes, in each functional's own lowest spin, which needn't be the measured ground state.", "starting_surface": "Ag₈₀, over 132.9 Å². The slab was cut from the bulk crystal, with 5 atomic layers. The lowest 2 are held at the bulk's places.", "search": "Basin hopping with short anneals, on the learned potentials PET-MAD-XS and PET-MAD-S (1.6), which have no spin, tried 22,944 structures, with the added atoms on the surface, in its bonds and beneath it. From the lowest, 200 more were tried on another learned potential. The lowest structures on like materials and with other added elements were also tried here, first on a learned potential. The surface's own atoms could move, but none was added or lost. A structure didn't count if a molecule had come off, if two like added atoms had bonded, if one lay among the held atoms, or if it stood over 6 Å above the starting top. DFT calculated 20 of them and relaxed 8, with PET-MAD-S choosing the optimiser's steps. DFT ranked them without spin, apart from the few that had a search for lower states. The lowest in this cell needn't be the real surface's form, nor one that it can reach.", "known_errors": "This kind's check against measurements passed for structures, and missed for energies and levels. In r²SCAN+rVV10, 25 bond lengths of adatoms on metals, Si and Ge were off by a mean 1.3% (0.03 Å), and the commonest site was right in all 30 layers, though for I on Ni(100) the lowest structure was a rebuilt one, and not the measured overlayer. It overbound H, O, Cl and I on metals by a mean 12% of the bond to the free atom (0.41 eV in 14 cases, against a mark of 8%), and by 28% in the four with a halogen. On those 14, rev-vdW-DF2 erred by 12% and RPBE by 5%. They take the lowest calculated coverage, which can be below the measured one. In r²SCAN+rVV10, eight changes of a work function, ionisation energy or electron affinity were off by a mean 38% (0.51 eV, against a mark of 25%), and 11 of 12 measured signs were right. The largest error was 87% (2.6 eV), for O on diamond, where the search found a rebuilt layer that the real surface needn't have. Against nine measured enthalpies of reactions among main-group gases, the bare electronic energies were off by a mean 2% (0.16 eV) in r²SCAN+rVV10, 8% in RPBE, 5% in rev-vdW-DF2 and 2% in HSE06. Against four of tungsten's fluorides, which also lack spin–orbit coupling, r²SCAN+rVV10 overbound by a mean 7% (0.9 eV). Removal energies haven't been checked against measurements, and aren't etch rates. They can jump by several eV between coverages, with how well the hole heals. Of about 1,600 whose remaining atoms another calculation also reached, a fifth were over 10% lower with the rest in its lowest known form. RPBE's removal energies can be far below the others'. In one test each on Si, TiN and HfO₂, relaxing the slabs in RPBE at its own volume raised them by 1, 5 and 19% (up to 0.65 eV), which closed under a fifth of that difference. A second search, twice as hard and from another seed, ended over 0.05 eV a cell above or below the first in 3 of 78 plain overlayers, and in 33 of 76 rebuilt layers. Those 33 differed by a median 3% of the mean reaction energy (0.04 eV), and four by over 10%. On the same structures and one k-point, VASP differed from our DFT code by a mean 0.7% in both 173 reaction energies (0.01 eV) and 100 removal energies (0.03 eV). Lower structures can still have been missed. A rebuilt layer's shift of levels depends on the structure that its search ended in, which all the methods share. In 76 such layers a second search moved it by a mean 22% (0.24 eV) in r²SCAN+rVV10, and by up to 2 eV, with a change of sign. It moved 78 plain overlayers' shifts by a mean 4%, and seven of those by 0.05 to 0.5 eV.", "lowest_structure_in_r²SCAN+rVV10": "Back bonds broken in the cell: 80. Added atoms that lie beneath a neighbour: 16. Atoms other than H, N, O, S and halogens that lie over 1.2 Å from the starting places that they best match: 16 Ag (up to 4.5 Å; 16 lifted by over 1.5 Å, and at most 4.4). With so many moved, another matching of the atoms could give far fewer broken and new bonds. The added atoms have parted a group of 8 of its own atoms from the rest, so which atom came from where is unsure.", "reaction_energies_eV (negative is downhill)": [{"reaction": "1/2 Cl₂(g) → Cl(surface)", "mean_from_the_starting_surface": {"r²SCAN+rVV10": -1.51, "RPBE": -0.98, "rev-vdW-DF2": -1.24}, "methods_on_its_sign": "they agree", "mean_from_16_to_24_in_the_cell": {"r²SCAN+rVV10": -1.22, "RPBE": -0.98, "rev-vdW-DF2": -1.03}}, {"reaction": "Cl(g) → Cl(surface)", "mean_from_the_starting_surface": {"r²SCAN+rVV10": -2.82, "RPBE": -2.28, "rev-vdW-DF2": -2.66}, "methods_on_its_sign": "they agree"}, {"reaction": "HCl(g) → Cl(surface) + 1/2 H₂(g)", "mean_from_the_starting_surface": {"r²SCAN+rVV10": -0.55, "RPBE": -0.08, "rev-vdW-DF2": -0.38}, "methods_on_its_sign": "they agree"}], "taking_off_an_atom": {"about": "The energy to take one atom of the surface into the gas, alone or with ligands from within 5 Å. PET-MAD-S ranked up to 12 unlike atoms that have enough within that reach, mostly with only their own and the nearest others, and DFT relaxed what the easiest of those left behind. That had no further search, so each value is an upper bound on its reaction's energy in this cell. A lone atom was taken from a modified site. Bonds and moves are net changes, since a like atom can drop into the hole. Only these products were tried.", "from_this_surface": [{"leaves_as": "Ag(g)", "its_unpaired_electrons_in_r²SCAN+rVV10": 1, "energy_eV": {"r²SCAN+rVV10": 4.2, "RPBE": 2.55, "rev-vdW-DF2": 3.49}, "methods_on_the_sign": "they agree", "bonds_cut": {"Ag–Ag": 2, "Ag–Cl": 5}, "net_bonds_gained_by_the_rest": {"Ag–Cl": 1}, "atoms_tried": 2, "largest_move_of_the_rest_Å": 0.46}, {"leaves_as": "AgCl(g)", "its_unpaired_electrons_in_r²SCAN+rVV10": 0, "energy_eV": {"r²SCAN+rVV10": 3.16, "RPBE": 1.15, "rev-vdW-DF2": 2.52}, "methods_on_the_sign": "they agree", "bonds_cut": {"Ag–Ag": 2, "Ag–Cl": 6}, "net_bonds_gained_by_the_rest": {"Ag–Cl": -3}, "its_ligands": "It had 1 of its 1 ligand already.", "atoms_tried": 2, "largest_move_of_the_rest_Å": 1.42}], "from_the_starting_surface": [{"leaves_as": "Ag(g)", "its_unpaired_electrons_in_r²SCAN+rVV10": 1, "energy_eV": {"r²SCAN+rVV10": 3.69, "RPBE": 2.36, "rev-vdW-DF2": 3.23}, "methods_on_the_sign": "they agree", "bonds_cut": {"Ag–Ag": 8}, "atoms_tried": 1, "largest_move_of_the_rest_Å": 0.04}]}, "the_modified_layer": {"about": "All in r²SCAN+rVV10, as means over each group. For the surface's own atoms, two numbers are the values before and after the modification. Bonds are judged by distance. A back bond joins two of the starting surface's atoms, other than H and terminal groups, and counts as broken once it's 25% longer or another atom has gone into it. ICOHP (more negative for a stronger covalent bond, and not a bond energy) and the bond order ICOBI come from our DFT code's own, still provisional projection, and compare only between bonds of the same elements. Bader's charges are left out where their basins are in doubt. Löwdin's depend on the projection, and show only trends.", "added_atoms": [{"atoms": "8 Cl, bonded to 5 Ag, with at least one of those over 0.6 Å above it", "height_over_those_Å": 0.87, "Bader_charge_e": -0.52, "Löwdin_charge_e": -0.5, "Cl–Ag": {"length_Å": 2.705, "range_Å": [2.69, 2.76], "ICOHP_eV": -0.7, "ICOBI": 0.11}}, {"atoms": "8 Cl, bonded to 4 Ag, with at least one of those over 0.6 Å above it", "height_over_those_Å": -0.82, "Bader_charge_e": -0.59, "Löwdin_charge_e": -0.55, "Cl–Ag": {"length_Å": 2.697, "range_Å": [2.62, 2.79], "ICOHP_eV": -0.86, "ICOBI": 0.15}}, {"atoms": "8 Cl, bonded to 4 Ag", "height_over_those_Å": 1.18, "Bader_charge_e": -0.56, "Löwdin_charge_e": -0.52, "Cl–Ag": {"length_Å": 2.654, "range_Å": [2.58, 2.69], "ICOHP_eV": -0.95, "ICOBI": 0.18}}], "lowest_and_highest_added_atom_over_the_starting_top_Å": [-0.23, 5.09], "mean_distance_to_the_nearest_like_added_atom_Å": {"Cl": 3.59}, "the_surface's_atoms": [{"atoms": "16 Ag, bonded to 2 Cl of the added atoms", "rise_Å": 0.01, "Bader_charge_e": [0.02, 0.23], "change_of_Löwdin_charge_e": 0.18, "back_bonds_an_atom": {"before": 12.0, "kept": 8.0, "broken": 4.0}, "kept_back_bonds": {"to": "Ag", "length_Å": [2.884, 2.882], "ICOHP_eV": [-0.61, -0.59], "ICOBI": [0.084, 0.092]}}, {"atoms": "8 lifted Ag, bonded to 4 Cl of the added atoms", "rise_Å": 4.38, "Bader_charge_e": [-0.02, 0.58], "change_of_Löwdin_charge_e": 0.55, "back_bonds_an_atom": {"before": 8.0, "kept": 2.0, "broken": 6.0}, "kept_back_bonds": {"to": "Ag", "length_Å": [2.883, 3.034], "ICOHP_eV": [-0.77, -0.34], "ICOBI": [0.125, 0.053]}}, {"atoms": "8 lifted Ag, bonded to 5 Cl of the added atoms", "rise_Å": 2.48, "Bader_charge_e": [-0.02, 0.6], "change_of_Löwdin_charge_e": 0.55, "back_bonds_an_atom": {"before": 8.0, "kept": 2.0, "broken": 6.0}, "kept_back_bonds": {"to": "Ag", "length_Å": [2.883, 3.034], "ICOHP_eV": [-0.77, -0.34], "ICOBI": [0.125, 0.053]}}], "broken_back_bonds_in_the_cell": 80}, "levels_eV": {"work_function_before_and_after": {"r²SCAN+rVV10": [4.28, 6.52], "RPBE": [4.05, 6.12], "rev-vdW-DF2": [4.53, 6.43]}, "its_change": {"r²SCAN+rVV10": 2.25, "RPBE": 2.07, "rev-vdW-DF2": 1.9}}, "other_structures": {"others_that_r²SCAN+rVV10_relaxed_to_within_0.01_to_0.2_eV_a_cell": 0}, "structure": {"about": "Relaxed in r²SCAN+rVV10, in Cartesian Å, and without its 48 deepest atoms.", "cell": [[11.53, 0.0, 0.0], [0.0, 11.53, 0.0], [0.0, 0.0, 28.0]], "added": ["Cl 4.99 6.70 15.21", "Cl 10.76 0.94 15.21", "Cl 2.11 9.59 15.21", "Cl 3.82 2.11 15.21", "Cl 6.71 10.76 15.21", "Cl 0.94 4.99 15.21", "Cl 7.87 3.82 15.21", "Cl 9.59 7.88 15.21", "Cl 4.64 9.84 12.27", "Cl 1.19 7.51 12.27", "Cl 4.08 4.62 12.27", "Cl 7.51 6.96 12.27", "Cl 1.75 1.19 12.26", "Cl 10.39 4.08 12.26", "Cl 9.85 10.39 12.26", "Cl 6.97 1.74 12.26", "Cl 10.10 7.20 9.89", "Cl 4.32 7.22 9.89", "Cl 4.34 1.44 9.89", "Cl 1.44 10.10 9.89", "Cl 1.46 4.32 9.89", "Cl 7.22 10.08 9.89", "Cl 10.09 1.46 9.89", "Cl 7.20 4.34 9.89"], "others": ["Ag 4.15 11.17 14.51", "Ag 7.02 8.29 14.51", "Ag 8.30 1.26 14.51", "Ag 11.18 9.91 14.50", "Ag 5.42 4.14 14.50", "Ag 2.53 7.02 14.50", "Ag 1.26 2.53 14.50", "Ag 9.91 5.42 14.50", "Ag 4.38 1.87 12.61", "Ag 10.53 1.49 12.61", "Ag 7.26 10.53 12.61", "Ag 1.89 10.13 12.61", "Ag 4.77 7.24 12.61", "Ag 1.48 4.76 12.60", "Ag 10.13 7.65 12.60", "Ag 7.64 4.36 12.60", "Ag 8.65 0.00 8.13", "Ag 2.88 0.00 8.13", "Ag 0.00 8.65 8.13", "Ag 5.77 2.88 8.13", "Ag 11.53 0.00 8.13", "Ag 8.65 5.77 8.13", "Ag 8.64 2.89 8.13", "Ag 2.88 5.76 8.13", "Ag 5.77 11.53 8.13", "Ag 0.00 2.88 8.13", "Ag 2.89 2.88 8.13", "Ag 5.76 8.65 8.13", "Ag 0.00 5.76 8.13", "Ag 2.88 8.65 8.13", "Ag 5.76 5.77 8.13", "Ag 8.65 8.65 8.13"]}, "run_times": ["r²SCAN+rVV10 relaxation of the starting surface in our DFT code, with other functionals' single points (80 atoms): 1,541 s on 16 vCPUs (AMD EPYC).", "r²SCAN+rVV10 relaxations of a gas in our DFT code, with other functionals' single points, 6 runs (1 to 2 atoms): 29 to 343 s each on 8 vCPUs (AMD EPYC).", "relaxations with the treatment undone, on the learned potential PET-MAD-S (1.6): 39 s on 32 vCPUs (AMD EPYC).", "r²SCAN+rVV10 relaxations of the surfaces that products leave behind, in our DFT code, with other functionals' single points, 2 runs (79 to 102 atoms): 731 to 4,759 s each on 32 vCPUs (AMD EPYC).", "basin hopping on the learned potentials PET-MAD-XS and PET-MAD-S (1.6), 2 runs (104 atoms): 2,063 to 2,538 s each on 16 vCPUs (AMD EPYC).", "random changes to structures, with no calculation: 5 s on 4 vCPUs (Intel Xeon).", "relaxations with a learned potential, and not DFT, 5 runs (104 atoms): 1 to 50 s each on one shared H100.", "r²SCAN+rVV10 relaxations of a coverage's candidates in our DFT code, with other functionals' single points (104 atoms): 4,537 s on 32 vCPUs (AMD EPYC)."]}